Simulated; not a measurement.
{"material": "5 layers of WSe₂, stacked as AbA BaB AbA BaB AbA", "series": ["5 layers of WSe₂: the stacking changes"], "method": "Plane-wave PAW DFT in VASP, with static nuclei and a dipole correction, for a free-standing stack. It's relaxed in r²SCAN+rVV10 at 380 eV and 12×12 k-points, and again in each of rev-vdW-DF2, optB86b-vdW and LDA, on that method's own lattice. The lattice is the lone layer's. HSE06-D3(BJ) gives single points on the r²SCAN+rVV10 structures, at 350 eV and 6×6 k-points. Levels are generalised Kohn–Sham ones, on the mesh and the lines of symmetry, or for HSE06 on its mesh and at the main method's edges and valleys. Spin–orbit coupling is left out unless it's named, and starts with spin were tried in r²SCAN+rVV10. Each layer's type of structure is assumed, and it may never have been made in that form. The stacking is chosen, and keeps its threefold symmetry. It needn't be the lowest. The FFT grids are set by hand, so that compared runs share them, and VASP warns wherever one is under its accurate size.", "definitions": "A stacking's letters are its planes' sites from the bottom, with capitals for the anions and a space between layers. Two layers are parallel if the sites run the same way from the first plane of each to its second. The binding energy is against the layers alone on the same lattice, per area of one interface, and a spacing is between the facing planes of atoms. The potential's step is the electrostatic potential in the vacuum above less that below, and so is positive where the dipole points up. An electron's vacuum level is that much higher below than above. The polarisation is the dipole per area, which is ε₀ times the step. The moved electrons are those that cross the middle of a gap as the layers are put together.", "known_errors": ["Against measurements, r²SCAN+rVV10's mean absolute error, as a share of their mean, is 16% for the steps of BN's and four dichalcogenides' parallel stacks of 2 to 6 layers (chiefly Wang et al., arXiv:2108.07659, and Cao et al., arXiv:2407.20303; 14 values, mostly too low; 18% in changes between like cases, with 13 of 16 the right way; mark met); 0.3% for hexagonal layers' lattice constants, against their bulk crystals' (11 values, mostly too high; 2.2% in changes between like cases, with 53 of 53 the right way; mark met); 1.6% for the distances between layers' middles, against their bulk crystals' (13 values, mostly too high; 3.4% in changes between like cases, with 67 of 67 the right way; mark met). The marks are our own, and were set beforehand.", "r²SCAN+rVV10's steps are 10% off measured ones in bilayers and 20% in thicker stacks, for BN and dichalcogenides. It puts MoS₂'s above those of WS₂, MoSe₂ and WSe₂, where the one study of all four puts it lowest.", "The LDA has no long-range dispersion. Its binding energies in an early sample of bilayers differ from r²SCAN+rVV10's by 34% (144 cases, mostly below, and 50% at worst).", "Band edges and gaps weren't checked against measurements. These methods' gaps, HSE06's included, are usually under a free layer's quasiparticle gap."], "layers": [{"layer": "WSe₂", "structure": "trigonal prismatic (H)", "r²SCAN+rVV10": {"own_lattice_constant_A": 3.303, "strain_percent": 0.0, "size_of_its_own_step_V": 0.0}}], "each_layer_against_the_one_below": ["antiparallel", "antiparallel", "antiparallel", "antiparallel"], "lattice_constant_A": {"r²SCAN+rVV10": 3.303, "rev-vdW-DF2": 3.299, "optB86b-vdW": 3.297, "LDA": 3.252}, "binding_energy_meV_per_A2": {"r²SCAN+rVV10": 22.53, "LDA": 13.42}, "spacings_from_the_bottom_A": {"r²SCAN+rVV10": [3.269, 3.262, 3.262, 3.269], "rev-vdW-DF2": [3.178, 3.179, 3.179, 3.178], "optB86b-vdW": [3.189, 3.19, 3.19, 3.189], "LDA": [3.067, 3.076, 3.076, 3.067]}, "potential's_step_mV": {"r²SCAN+rVV10": 0.0, "rev-vdW-DF2": 0.0, "optB86b-vdW": 0.0, "LDA": 0.0, "HSE06-D3(BJ)": -0.1}, "methods_agree_on_its_sign": "too small to tell", "polarisation_pC_per_m": {"r²SCAN+rVV10": 0.0, "rev-vdW-DF2": 0.0, "optB86b-vdW": 0.0, "LDA": 0.0, "HSE06-D3(BJ)": -0.001}, "rise_of_the_mean_potential_at_the_atoms_from_each_layer_to_the_next_mV": {"r²SCAN+rVV10": [7.1, 0.2, -0.2, -7.1], "rev-vdW-DF2": [9.7, 0.0, 0.0, -9.7], "rev-vdW-DF2 with spin–orbit coupling": [9.3, 0.1, -0.1, -9.3], "optB86b-vdW": [8.8, 0.0, 0.0, -8.8], "LDA": [13.1, -0.1, 0.1, -13.1], "HSE06": [7.5, 0.1, -0.1, -7.5]}, "electrons_moved_up_across_each_gap_1e12_per_cm2": {"r²SCAN+rVV10": [-0.1, 0.0, 0.0, 0.1]}, "gap_eV": {"r²SCAN+rVV10": 1.217, "rev-vdW-DF2": 1.028, "rev-vdW-DF2 with spin–orbit coupling": 0.949, "optB86b-vdW": 1.053, "LDA": 0.938, "HSE06": 1.607}, "valence_and_conduction_edges_against_the_vacuum_above_eV": {"r²SCAN+rVV10": [-5.071, -3.854], "rev-vdW-DF2": [-5.094, -4.066], "rev-vdW-DF2 with spin–orbit coupling": [-5.039, -4.09], "optB86b-vdW": [-5.057, -4.004], "LDA": [-5.071, -4.133], "HSE06": [-5.245, -3.638]}, "their_places": {"r²SCAN+rVV10": ["Γ, with 5%, 26%, 38%, 26% and 5% on the layers from the bottom", "0.53 of the way from Γ to K, with 8%, 25%, 33%, 25% and 8% on the layers from the bottom"], "rev-vdW-DF2 with spin–orbit coupling": ["Γ, with 5%, 26%, 38%, 26% and 5% on the layers from the bottom", "0.53 of the way from Γ to K, with 7%, 31%, 23%, 31% and 7% on the layers from the bottom"], "HSE06": ["Γ, with 5%, 26%, 38%, 26% and 5% on the layers from the bottom", "0.53 of the way from Γ to K, with 9%, 25%, 33%, 25% and 9% on the layers from the bottom"]}, "r²SCAN+rVV10_structure": {"cell_A": [[2.8606, -1.6516, 0.0], [2.8606, 1.6516, 0.0], [0.0, 0.0, 44.0]], "fractional_positions": {"Se": "0.0000 0.0000 0.1620; 0.0000 0.0000 0.2378; 0.3333 0.3333 0.3121; 0.3333 0.3333 0.3880; 0.0000 0.0000 0.4621; 0.0000 0.0000 0.5379; 0.3333 0.3333 0.6120; 0.3333 0.3333 0.6879; 0.0000 0.0000 0.7622; 0.0000 0.0000 0.8380", "W": "0.3333 0.3333 0.1999; 0.0000 0.0000 0.3500; 0.3333 0.3333 0.5000; 0.0000 0.0000 0.6500; 0.3333 0.3333 0.8001"}}, "run_times": ["r²SCAN+rVV10 relaxation in VASP, 3 runs (3 atoms): 64 to 112 s each on 8 vCPUs (AMD EPYC).", "r²SCAN+rVV10 relaxation in VASP (15 atoms): 908 s on 16 vCPUs (Intel Xeon).", "r²SCAN+rVV10 single point and bands in VASP (15 atoms): 300 s on 32 vCPUs (AMD EPYC).", "rev-vdW-DF2 relaxation in VASP, 2 runs (3 atoms): 71 to 74 s each on 8 vCPUs (AMD EPYC).", "rev-vdW-DF2 relaxation in VASP (15 atoms): 288 s on 16 vCPUs (AMD EPYC).", "rev-vdW-DF2 single point and bands in VASP (15 atoms): 228 s on 16 vCPUs (Intel Xeon).", "rev-vdW-DF2 single point and bands with spin–orbit coupling in VASP (15 atoms): 964 s on 32 vCPUs (AMD EPYC).", "optB86b-vdW relaxation in VASP, 2 runs (3 atoms): 71 to 81 s each on 8 vCPUs (AMD EPYC, Intel Xeon).", "optB86b-vdW relaxation in VASP (15 atoms): 401 s on 16 vCPUs (AMD EPYC).", "optB86b-vdW single point and bands in VASP (15 atoms): 325 s on 16 vCPUs (AMD EPYC).", "LDA relaxation in VASP, 2 runs (3 atoms): 26 to 29 s each on 8 vCPUs (AMD EPYC).", "LDA relaxation in VASP (15 atoms): 291 s on 16 vCPUs (AMD EPYC).", "LDA single point and bands in VASP (15 atoms): 263 s on 16 vCPUs (AMD EPYC).", "r²SCAN+rVV10 single points with spin in VASP (15 atoms): 1,142 s on 16 vCPUs (Intel Xeon).", "r²SCAN+rVV10 single points of the layers, together and alone, in VASP (15 atoms): 370 s on 16 vCPUs (AMD EPYC).", "HSE06-D3(BJ) single point in VASP (15 atoms): 1,072 s on 32 vCPUs (AMD EPYC)."]}